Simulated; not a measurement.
{"formula": "Sc5Pt2Sb", "space_group": "I4/mcm", "property": "plasma frequency and Fermi velocity", "method": {"name": "r²SCAN", "program": "The DFT code and BoltzTraP2 26.3.1", "known_error": "In our tests on 28 metals, its plasma frequencies missed the measured ones by 13% in the median and were mostly too high, most of all in the magnets Fe and FeSn, at 1.7 and 2.6 times the measured."}, "notes": ["BoltzTraP2 interpolated the bands from 1183 irreducible k-points. The sums over the Fermi surface are at 300 K, without spin–orbit coupling. The plasma frequency is Drude's, unscreened. All electrons are taken to have one mean free path λ, which isn't calculated. Correlations that make electrons heavier are left out."], "values": {"plasma_frequency_eV": 1.52, "rms_fermi_velocity_1e5_m_per_s": 1.83, "resistivity_times_mean_free_path_1e-16_ohm_m2": 43.4, "lowest_plasma_frequency_eV": 1.29, "highest_plasma_frequency_eV": 1.9, "resistivity_times_mean_free_path_along_best_axis_1e-16_ohm_m2": 30.1, "resistivity_times_mean_free_path_along_worst_axis_1e-16_ohm_m2": 55.7}, "structure": {"cell": {"a": 7.233, "c": 12.905}, "sites": [["Sc", "4c", 0, 0, 0], ["Sc", "16l", 0.155, 0.655, 0.1413], ["Pt", "8h", 0.3596, 0.8596, 0], ["Sb", "4a", 0, 0, 0.25]], "relaxed_in": "r²SCAN", "starting_structure": "a calculated one, made by putting other elements into a structure from the Materials Project or the Crystallography Open Database and relaxing it with the learned potential PET-OMat"}, "ground_state": {"method": "r²SCAN", "program": "dft", "energy_above_hull_meV_per_atom": 24, "magnetic_order": "none"}, "notes_on_the_results": {"notes": ["The plasma frequency is 1.29 eV in the ab plane and 1.90 along c, with a root mean square of 1.52. On their own k-mesh, these sums have 0.56 states per eV and atom at the Fermi level.", "The resistivity times λ is 55.7 × 10⁻¹⁶ Ω m² in the ab plane and 30.1 along c, with a harmonic mean of 43.4."]}, "run_times": {"this_property": ["r²SCAN single point with band energies, 10 runs (16 atoms, 147 k-points): from 10 s (bands at 30 k-points) to 76 s (bands at 320 k-points) on 16 vCPUs, summing to 6.8 min.", "BoltzTraP2, band interpolation and Boltzmann transport, 5 runs (16 atoms): from 4 s (10 bands, 30 irreducible k-points) to 13 s (11 bands, 1,183 irreducible k-points) on 4 vCPUs (AMD EPYC), summing to 30 s.", "Together these used 1.9 vCPU-hours."]}}